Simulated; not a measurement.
{"formula": "Na2CoAuO4", "space_group": "Amm2", "property": "refractive index and optical absorption", "method": {"name": "r²SCAN+U by independent particles, moved to HSE06's gap, without excitons, local fields, phonons or spin–orbit coupling", "program": "dft", "known_error": "We have no test on magnets, and in our tests on 54 other crystals with direct gaps over 1.2 eV, it missed the refractive index measured below the gap by 3% on average."}, "notes": ["In a magnet one shift for all transitions is crude, and those within an ion's own shell, which colour many such crystals, are missing. If p, d or f levels of Au form a band edge, spin–orbit coupling mixes them, which can brighten a weak or forbidden transition, though not one that parity forbids, and can shrink the spread between polarisations.", "Spin–orbit coupling, which is left out, narrows the band gap by an estimated 0.07 eV, and may move the onsets by as much.", "The onsets share the error of HSE06's gap. In our tests on 44 magnetic insulators of 3d metals, HSE06 missed the measured gap, mostly an edge of absorption, by 0.7 eV on average, and was usually too wide.", "The remaining notes are on the crystal's structure and ground state.", "In our tests on oxides, the gap in r²SCAN with a U missed measured ones by 0.5 eV on average, and was about as often too wide as too narrow.", "r²SCAN+U can choose the wrong magnetic order, or give one to a crystal that really has none."], "caution": "Some of these results are doubtful; see the notes after them.", "structure": {"cell": {"a": 5.669, "b": 3.542, "c": 11.061}, "sites": [["Na", "2a", 0, 0, 0], ["Na", "2b", 0.5, 0, 0.4326], ["Co", "2a", 0, 0, 0.7182], ["Au", "2b", 0.5, 0, 0.7124], ["O", "4c", 0.2254, 0, 0.5994], ["O", "4c", 0.2371, 0, 0.8315]], "relaxed_in": "r²SCAN+U (U = 2.3 eV on Co)", "starting_structure": "a calculated one from the Open Quantum Materials Database"}, "values": {"refractive_index_at_long_wavelengths": 1.99, "electronic_permittivity": 3.97, "refractive_index_at_589_nm": 2.07, "refractive_index_at_589_nm_by_polarisation": {"along a": 2.35, "along b": 1.69, "along c": 2.11}, "birefringence_at_long_wavelengths": 0.573, "birefringence_at_589_nm": 0.658, "abbe_number": 18, "onset_of_direct_absorption_at_1_per_μm_eV": 3.85, "onset_above_band_gap_eV": 0.32, "onset_of_direct_absorption_at_10_per_μm_eV": 4.09, "direct_absorption_at_589_nm_per_μm": 0, "efficiency_of_an_ideal_solar_cell_0.5_μm_thick_by_direct_absorption_percent": 0.3}, "ground_state": {"method": "r²SCAN+U", "program": "dft", "energy_above_hull_meV_per_atom": 86, "magnetic_order": "antiferromagnetic"}, "notes_on_the_results": {"notes": ["Every transition is moved up by 1.37 eV, which makes the least direct gap 3.53 eV, as in HSE06. That is also its band gap.", "The transition across r²SCAN+U's least direct gap is weak: its Kane energy 2|p|²/m is 0.02 eV, as a mean over polarisations (0.00 along a, 0.05 along b and 0.00 along c). The first transition at that point whose mean Kane energy is 1 eV or more lies 1.82 eV higher.", "Direct absorption that is under 1 per μm, but can still matter in a thick piece, begins at the least direct gap of 3.53 eV.", "Some polarisation reaches 1 per μm at 3.82 eV, and at 4.11 eV all of them do, a spread of 0.29 eV. By axis, it is first reached at 4.01 eV along a, 4.11 eV along b and 3.82 eV along c.", "Up to 11 eV, the mean ε₂, smoothed by 0.1 eV, has peaks of 3.8 at 4.3 eV, 8.6 at 5.6 eV and 5.7 at 8.2 eV.", "The order of its spins splits polarisations that the given structure makes alike, so the spread of the onsets is unsure, and the birefringence may owe something to that order."]}, "run_times": {"this_property": ["HSE06 single point with band energies (16 atoms, 30 k-points, bands at 5 k-points, spin-polarised): 95 s on 16 vCPUs (Intel Xeon).", "r²SCAN+U single point with independent-particle optics (16 atoms, 192 k-points, 137 bands, k·p interpolation between the k-points, spin-polarised): 81 s on 16 vCPUs (AMD EPYC).", "r²SCAN+U single point with independent-particle optics (16 atoms, 192 k-points, 1 k-point for the optics, 34 empty bands, spin-polarised): 56 s on 16 vCPUs (Intel Xeon).", "Together these used 62 vCPU-minutes."]}}